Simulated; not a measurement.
{"formula": "Ba4CdIn", "space_group": "P4/mmm", "property": "Bader charges", "method": {"name": "r²SCAN, with Bader's analysis of the density", "program": "our DFT code", "known_error": "In our tests on over 100 crystals, our DFT code's and VASP's mean charges of an element differed by 0.01 e in the median, and by about 0.3 e at most, in perchlorates, where our DFT code's match a calculation with all the electrons."}, "notes": ["Sites are numbered by element in the order of the structure's list, and are given only where an element's atoms differ by 0.05 e or more.", "A Bader charge is not an oxidation state: in a salt it's usually smaller, and in an alloy it also counts how the atoms share the space.", "Our own script averages the atoms' charges, and gives any maximum of the density on a bond between two like atoms of a non-metal or metalloid to those atoms."], "caution": "Some of these results are doubtful; see the notes after them.", "structure": {"cell": {"a": 4.285, "c": 15.685}, "sites": [["Ba", "2g", 0, 0, 0.3718], ["Ba", "2h", 0.5, 0.5, 0.1278], ["Cd", "1a", 0, 0, 0], ["In", "1d", 0.5, 0.5, 0.5]], "relaxed_in": "r²SCAN", "starting_structure": "a calculated one from the Open Quantum Materials Database"}, "values": {"mean_charges_e": null}, "ground_state": {"method": "r²SCAN", "program": "our DFT code", "energy_above_hull_meV_per_atom": 14, "magnetic_order": "ferromagnetic", "kind_of_order_is_decided_in_this_method": false}, "notes_on_the_results": {"notes": ["A run for this analysis departs from the ground state's: a moment differs by 0.30 μB. So one of the two isn't converged, or they are in different states. For that reason its figures, which follow, don't count as the crystal's values.", "Bader charges, in e, as each element's mean: Ba +0.83, Cd −1.63 and In −1.68.", "Where an element's atoms differ, their charges by site are: Ba1 +0.90 and Ba2 +0.75.", "The atoms' regions have mean volumes, in Å³, of: Ba 43.6, Cd 56.2 and In 57.2.", "The remaining notes are on the crystal's structure and ground state.", "The magnetic order is undecided, since no order with opposed spins was tried. DFT often gives a metal weak moments that the real one lacks, so this one's may not be real."]}, "run_times": {"this_property": ["Our DFT code, r²SCAN single point with Bader charges, 2 runs (6 atoms, 288 k-points, spin-polarised): 71 to 86 s each on 4 vCPUs (AMD EPYC)."]}}